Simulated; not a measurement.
{"formula": "CuSi2P3", "space_group": "Cc", "property": "point defect", "of": {"defect": "interstitial P"}, "method": {"name": "DD-RSH-CAM supercell at one k-point, with the atoms held where r²SCAN left them after a search in PBEsol, and corrected for its size", "program": "VASP 6.6.1, with our DFT code for the band gap and the permittivities, and pydefect 0.10.1 for the correction", "known_error": "This sort of defect wasn't checked systematically, but donors' levels deeper than 0.1 eV were 0.4 eV from measured ones on average, and anion vacancies' 0.2 eV."}, "notes": ["Those differ slightly, which adds to the error of any difference between the runs, and can by itself fail a check.", "Charges from −1 to −3 were calculated, in a supercell of 48 atoms whose images lie 9.8 Å apart. There, at one mean-value k-point, away from Γ, VASP relaxed eight defect structures with PBEsol, and then, with r²SCAN, the best at each charge that the defect held. A relaxation stops, often at its first step in the second functional, once it is predicted to gain under 4 meV more in the first or 8 meV in the second, and that gain is counted. One that runs out of steps may have up to 50 meV left. The size correction (after Kumagai and Oba) uses a static permittivity of 12.4 to 13.1 by axis, from our DFT code's perturbation theory with r²SCAN. That functional gives this crystal a direct gap of only 0.52 eV, so the permittivity is a rough one, from a coarse k-mesh that avoids the points of high symmetry.", "Only its likeliest places were calculated, so a lower one may have been missed. Only the nearest neighbours are listed, so longer bonds may be left out."], "caution": "Some of these results are doubtful; see the notes after them.", "structure": {"cell": {"a": 6.383, "b": 11.104, "c": 6.389, "beta": 109.06}, "sites": [["Cu", "4a", 0, 0.0859, 0], ["Si", "4a", 0.0054, 0.249, 0.497], ["Si", "4a", 0.4834, 0.0824, 0.4958], ["P", "4a", 0.1176, 0.0832, 0.3729], ["P", "4a", 0.1245, 0.2526, 0.8769], ["P", "4a", 0.1267, 0.4183, 0.374]], "relaxed_in": "r²SCAN", "starting_structure": "a calculated one from the Alexandria database"}, "values": {"host_band_gap_eV": 0.92, "stable_charges": null, "transition_levels": [{"charges": "0/-1", "above_valence_band_eV": null, "below_conduction_band_eV": null}]}, "ground_state": {"method": "r²SCAN", "program": "our DFT code", "energy_above_hull_meV_per_atom": 0, "magnetic_order": "none"}, "notes_on_the_results": {"notes": ["VASP then ran DD-RSH-CAM on one of the defect's structures and on the perfect cell, with the atoms held. Those are the states that were stable in r²SCAN or might become so, and the hybrid hasn't tested any other charge. The valence-band top is the perfect cell's highest level, moved by r²SCAN's step from its k-point to the true top, and the gap of 0.9 eV is DD-RSH-CAM's by our DFT code. DD-RSH-CAM's share of exact exchange falls from 100% at short range to 8% at long range, which is the inverse of the crystal's electronic permittivity, and is half way between at 0.4 Å. In our tests DD-RSH-CAM gives Cu₂O its measured gap, but makes those of CuCl, CuBr and CuI 0.5 to 0.8 eV too wide.", "The study in r²SCAN has these doubts. A separate search, for the crystal's doping limits, found this defect lower, with a formation energy at the valence-band top of 3.33 eV at a charge of +3, 3.31 eV at +2 and 3.23 eV at +1. So which charges are stable isn't settled, nor is any level or energy that this undercuts. The hybrid ran only on its structures, so a level beside a charge of +3, +2, +1, 0 and −1 isn't settled here either.", "As the Fermi level rises through the gap, the defect's charge seems to go from 0 to −1. (0/−1) is shallow: no supercell had that charge, and a hydrogen-like model with a calculated band mass of 0.55 free-electron masses binds it by roughly 0.046 eV. No positive state was found to be stable in the gap.", "Counting from the valence-band top, the study from r²SCAN's energies, in HSE06's gap of 1.0 eV, has (0/−1) shallow, about 0.046 eV from the valence-band top by a hydrogen-like model. Not all of that study's levels are settled.", "At a charge of −1, it has 2 Si at 2.10 to 2.56 Å, 1 P at 2.11 Å and 1 Cu at 2.65 Å.", "No run was made at a charge of 0, so a deeper state there isn't ruled out. No run was made at a positive charge, since the search stops where PBEsol shows no level of the defect's own for more holes, so such a state isn't ruled out.", "The remaining notes are on the crystal's structure and ground state.", "At its size, the gap in r²SCAN is typically 20 to 40% too narrow, by our tests, and can be under half the real one."]}, "run_times": {"this_property": ["Our DFT code, r²SCAN DFPT permittivity and Born charges with their ground state (12 atoms, 192 k-points, further k-points of its own for the field's response): 4.4 min on 16 vCPUs (AMD EPYC).", "Our DFT code, RPA@r²SCAN dielectric matrix at one q-point with its ground state (12 atoms, 3 k-points, 893 empty bands, 150 eV screening cutoff): 22 s on 16 vCPUs (AMD EPYC).", "Our DFT code, DD-RSH-CAM single point (12 atoms, 80 k-points): 1.8 min on 16 vCPUs (AMD EPYC).", "Our DFT code, DD-RSH-CAM's screened stand-in single point with band energies (12 atoms, 80 k-points, bands at 4 k-points): 2.6 min on 16 vCPUs (AMD EPYC).", "Our DFT code, r²SCAN single point (12 atoms, 36 k-points): 8 s on 4 vCPUs (AMD EPYC).", "Our DFT code, HSE06 single point with band energies (12 atoms, 80 k-points, bands at 4 k-points): 1.9 min on 16 vCPUs (AMD EPYC).", "Our DFT code, r²SCAN single point with band energies (12 atoms, 100 k-points, bands at 4 k-points): 13 s on 4 vCPUs (AMD EPYC).", "Our DFT code, r²SCAN DFPT permittivity and Born charges with their ground state (12 atoms, 36 k-points): 66 s on 16 vCPUs (AMD EPYC).", "Our DFT code, r²SCAN DFPT Γ-point phonons with their ground state (12 atoms, 36 k-points): 7.7 min on 16 vCPUs (AMD EPYC).", "pydefect, finite-size charge corrections, 11 runs: 2 to 3 s each on 4 vCPUs, summing to 24 s.", "Its runs, timed or not, include those on the perfect crystal, and the semilocal search for the defect's structures."]}}